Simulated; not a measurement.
{"formula": "V", "space_group": "Fddd", "property": "plasma frequency and Fermi velocity", "method": {"name": "r²SCAN", "program": "The DFT code and BoltzTraP2 26.3.1", "known_error": "In our tests on 28 metals, its plasma frequencies missed the measured ones by 13% in the median and were mostly too high, most of all in the magnets Fe and FeSn, at 1.7 and 2.6 times the measured."}, "notes": ["BoltzTraP2 interpolated the bands from 1330 irreducible k-points. The sums over the Fermi surface are at 300 K, without spin–orbit coupling. The plasma frequency is Drude's, unscreened. All electrons are taken to have one mean free path λ, which isn't calculated. Correlations that make electrons heavier are left out."], "structure": {"origin_choice": 2, "cell": {"a": 2.414, "b": 4.984, "c": 8.924}, "sites": [["V", "8a", 0.125, 0.125, 0.125]], "relaxed_in": "r²SCAN", "starting_structure": "a calculated one from the Alexandria database"}, "values": {"plasma_frequency_eV": 6.72, "rms_fermi_velocity_1e5_m_per_s": 4.4, "resistivity_times_mean_free_path_1e-16_ohm_m2": 5.0, "lowest_plasma_frequency_eV": 5.59, "highest_plasma_frequency_eV": 8.17, "resistivity_times_mean_free_path_along_best_axis_1e-16_ohm_m2": 3.68, "resistivity_times_mean_free_path_along_worst_axis_1e-16_ohm_m2": 6.46}, "measured": ["Measured on V (Im-3m): plasma energy 4.9 eV (295 K, Drude fit).", "Measured on V (Im-3m): plasma energy 5.16 eV (Drude fit by eye to infrared optical constants)."], "ground_state": {"method": "r²SCAN", "program": "dft", "energy_above_hull_meV_per_atom": 96, "magnetic_order": "none"}, "notes_on_the_results": {"notes": ["The plasma frequency is 8.17 eV along a, 6.13 along b and 5.59 along c, with a root mean square of 6.72. On their own k-mesh, these sums have 1.20 states per eV and atom at the Fermi level.", "The resistivity times λ is 3.68 × 10⁻¹⁶ Ω m² along a, 5.76 along b and 6.46 along c, with a harmonic mean of 5.00.", "The remaining notes are on the crystal's structure and ground state.", "The crystal lies 96 meV per atom above another structure of this formula, a measured one (COD 4302557) in space group Im-3m."]}, "run_times": {"this_property": ["r²SCAN single point with band energies, 3 runs (2 atoms, 1,920 k-points): from 8 s (bands at 485 k-points) to 10 s (bands at 1,330 k-points) on 4 vCPUs (AMD EPYC), summing to 26 s.", "BoltzTraP2, band interpolation and Boltzmann transport, 2 runs (2 atoms, 3 bands): 9 s (485 irreducible k-points) and 16 s (1,330 irreducible k-points) on 4 vCPUs (AMD EPYC).", "Together these used 3.4 vCPU-minutes."]}}